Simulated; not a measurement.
{"formula": "RbHTeOF4", "space_group": "C2/c", "property": "band gap under pressure", "method": {"name": "r²SCAN, from cells of slightly less and more volume with the shape and atoms relaxed, at 0 K", "program": "dft", "known_error": "In our tests of r²SCAN on nine mostly stiff crystals without moments, the gap's dE/d ln V was on average 1.0 eV from the measured one and its dE/dP 7 meV per GPa, though a soft crystal's error per GPa can be many times that."}, "notes": ["The slopes leave out spin–orbit coupling, which can change them.", "The remaining notes are on the crystal's structure and ground state.", "The gap of a halide in r²SCAN is typically 25 to 35% too narrow, by our tests."], "caution": "Some of these results are doubtful; see the notes after them.", "values": {"gap_slope_with_pressure_meV_per_GPa": -10.3, "gap_slope_with_log_volume_eV": 0.19, "least_direct_gap_slope_with_log_volume_eV": 0.57, "hydrostatic_bulk_modulus_GPa": 18.6}, "structure": {"cell": {"a": 15.815, "b": 4.864, "c": 13.723, "beta": 93.59}, "sites": [["Rb", "8f", 0.1499, 0.1062, 0.3694], ["H", "8f", 0.1814, 0.1399, 0.1274], ["Te", "8f", 0.0876, 0.4673, 0.6227], ["O", "8f", 0.1872, 0.3241, 0.1565], ["F", "8f", 0.0287, 0.1812, 0.1468], ["F", "8f", 0.1008, 0.3785, 0.7657], ["F", "8f", 0.1006, 0.3921, 0.9862], ["F", "8f", 0.1786, 0.1822, 0.5896]], "relaxed_in": "r²SCAN", "starting_structure": "a calculated one from the Materials Project"}, "ground_state": {"method": "r²SCAN", "program": "dft", "energy_above_hull_meV_per_atom": 0, "band_gap_eV": 5.67, "band_gap_with_spin_orbit_eV": 5.6, "magnetic_order": "none"}, "notes_on_the_results": {"notes": ["With 2% less and more volume (steps of 0.02 in ln V), and the shape and atoms relaxed, the pressure changes by +0.40 and −0.35 GPa, which is a bulk modulus of 18.6 GPa. Each 1% of volume changes a by 0.35%, b by 0.27% and c by 0.38%, and the angles too.", "The r²SCAN gap changes by −4 meV when squeezed and by +4 meV when stretched, so dE/d ln V is 0.19 eV and dE/dP is −10.3 meV per GPa.", "The least direct gap changes by −14 meV when squeezed and by +9 meV when stretched, so its dE/d ln V is 0.57 eV and its dE/dP is −30.6 meV per GPa.", "A slope of under 1 eV in the volume is within the method's error, so even its sign is unsure.", "The remaining notes are on the crystal's structure and ground state.", "The crystal's relaxation began in space group Cc with 32 atoms in the primitive cell, and ended within 0.03 Å of the higher symmetry of space group C2/c."]}, "run_times": {"this_property": ["r²SCAN relaxation in a fixed cell, 9 runs (32 atoms, 80 k-points): from 28 s (1 step) to 2.7 min (7 steps) on 16 vCPUs, summing to 13 min.", "r²SCAN single point with band energies, 3 runs (32 atoms, 24 k-points, bands at 26 k-points): 18 to 28 s each on 16 vCPUs, summing to 68 s.", "Together these used 3.7 vCPU-hours."]}}